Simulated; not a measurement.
{"material": "amorphous Sn₇₅Al₁₇In₈ oxide", "nominal_atomic_percent": {"Al": 5.91, "In": 2.78, "O": 65.22, "Sn": 26.09}, "how_its_cells_were_made": "The learned potential PET-MAD-S 1.6 cooled 6 melts of about 100 atoms (starting temperature 3200 to 3900 K) at 71 to 86 K/ps, with its pressure corrected to DFT's, to 45% of their starting temperature, and then to 300 K in a few ps. VASP, in r²SCAN+rVV10 without spin, then relaxed each glass's atoms and volume at 0 K. Springs kept the hot anions from pairing. So fast a quench leaves more disorder than a real glass has, and the composition may really crystallise or unmix.", "cell": "Number 2 of 6. One cell's values scatter about the glass's.", "atoms_in_the_cell": {"Al": 6, "In": 4, "O": 67, "Sn": 26}, "structure": {"method": "A learned potential's quench, last relaxed in r²SCAN+rVV10 by our DFT code.", "cubic_cell_side_angstrom": 10.895, "positions_angstrom": {"Al": [[4.76, 0.68, 8.77], [3.55, 6.37, 3.27], [3.34, 8.72, 8.46], [8.59, 5.15, 9.61], [4.93, 9.43, 0.43], [7.37, 2.77, 8.37]], "In": [[7.97, 2.71, 0.64], [1.0, 5.33, 5.03], [8.53, 8.27, 0.32], [6.83, 7.75, 7.58]], "O": [[4.89, 7.19, 4.16], [1.14, 9.65, 1.92], [5.41, 10.81, 10.29], [7.09, 9.37, 3.34], [5.56, 9.78, 5.66], [6.52, 1.62, 1.72], [0.93, 3.32, 9.38], [4.96, 5.95, 10.4], [4.89, 7.77, 8.17], [2.51, 6.87, 8.77], [4.11, 2.18, 5.83], [9.14, 7.79, 2.39], [3.67, 1.67, 3.13], [1.63, 2.35, 6.73], [10.37, 5.81, 9.63], [6.29, 0.03, 7.95], [9.99, 6.29, 4.51], [7.09, 6.06, 2.93], [10.2, 8.9, 10.08], [9.48, 10.42, 3.55], [5.48, 2.39, 8.63], [1.5, 9.23, 8.7], [9.05, 3.8, 3.16], [3.63, 8.71, 10.36], [10.76, 8.94, 5.01], [4.0, 2.83, 0.47], [0.05, 5.37, 1.96], [4.01, 6.93, 1.7], [7.26, 1.1, 4.27], [8.96, 3.69, 8.27], [8.19, 6.25, 8.16], [1.31, 3.58, 3.93], [3.13, 9.63, 4.1], [0.85, 0.6, 9.85], [2.73, 4.87, 6.26], [7.47, 2.15, 6.65], [2.09, 6.87, 4.14], [8.0, 6.24, 0.23], [10.59, 4.44, 6.39], [6.13, 4.2, 1.12], [1.45, 10.6, 6.02], [9.31, 1.56, 1.84], [7.69, 8.82, 9.17], [5.55, 5.79, 6.44], [8.09, 10.31, 0.67], [8.64, 10.13, 6.06], [6.25, 8.29, 0.74], [4.57, 9.96, 2.09], [0.87, 2.79, 1.17], [2.76, 0.33, 0.54], [10.51, 0.95, 7.41], [1.18, 0.96, 3.66], [2.95, 8.07, 6.63], [10.86, 7.11, 7.05], [7.96, 1.62, 9.66], [6.25, 3.46, 4.01], [4.23, 4.74, 3.41], [2.31, 4.92, 0.16], [1.25, 7.59, 0.01], [7.0, 4.16, 9.52], [7.9, 7.51, 5.7], [7.84, 4.79, 5.51], [3.97, 4.61, 8.54], [9.31, 4.04, 0.04], [9.93, 2.02, 4.83], [3.57, 10.45, 8.04], [3.1, 1.76, 8.87]], "Sn": [[7.89, 0.23, 2.51], [0.39, 7.45, 8.96], [2.46, 2.15, 4.72], [10.72, 2.52, 2.9], [9.19, 5.79, 2.68], [1.07, 9.67, 10.85], [6.12, 6.34, 1.11], [6.04, 5.41, 4.57], [2.13, 2.08, 10.67], [2.67, 10.79, 2.48], [8.05, 2.93, 4.8], [1.59, 0.28, 7.96], [1.78, 8.65, 5.21], [5.16, 9.14, 3.86], [5.11, 3.96, 10.09], [3.4, 3.18, 7.38], [6.92, 0.24, 6.08], [9.22, 6.0, 6.45], [3.07, 6.73, 10.79], [0.36, 4.61, 0.15], [10.7, 2.96, 7.74], [10.37, 0.1, 5.4], [3.8, 6.28, 7.25], [8.87, 8.6, 4.26], [5.06, 2.98, 2.39], [7.36, 10.66, 9.7]]}}, "density": {"method": "The volume that VASP's r²SCAN+rVV10 gave after the learned potential's quench.", "known_error": "It was 4% from the measured density (root mean square) in 45 oxide glasses and dense films.", "g_per_cm3": 6.14}, "thermal_conductivity": {"method": "Calculated by the harmonic theory of Allen and Feldman, in r²SCAN+rVV10 without spin, by our plane-wave PAW DFT code. That relaxed the cell's atoms again at its volume, to 0.003 eV/Å, and found its force constants by perturbation theory, at 500 eV and Γ. They were interpolated to 4×4×4 wavevectors, with the long-ranged forces of the Born charges. A mode's diffusivity sums its couplings to the others by the heat flux, and we gave that sum's delta function a Gaussian's standard deviation of 1.1 meV, which is four spacings of the lower half of the modes. The modes have Bose–Einstein statistics, and the structure is frozen at every temperature. Anharmonicity, the long free paths of sound waves, any electrons' heat and a film's interfaces are left out.", "known_error": "It usually reads low, and it failed its check on films. For about 55 bulk oxide glasses at room temperature, it gave a median 0.8 of the measured value, and 0.65 to 1.1 for eight in ten. About a quarter of those were measured as diffusivities, which we multiplied by our own heat capacities. For 19 oxide and nitride films the median was 0.8 too, but that range was 0.5 to 1.6, and it predicted the changes between one laboratory's films no better than assuming none. In–Zn and In–Ga–Zn oxides read 0.45 to 0.75, and no oxide of Hf or Zr could be checked. Other temperatures are nearly unchecked, and the cold values can be much lower still, as Si₃N₄'s was at 100 K.", "at_300_k_w_per_m_k": 0.789, "along_x_y_and_z_at_300_k_w_per_m_k": [0.757, 0.839, 0.771], "by_temperature_w_per_m_k": {"100 K": 0.414, "150 K": 0.557, "200 K": 0.661, "250 K": 0.735, "300 K": 0.789, "400 K": 0.856, "500 K": 0.894, "600 K": 0.917}}, "dielectric_response": {"method": "Perturbation theory in r²SCAN+rVV10 by our DFT code, on a shifted 2×2×2 mesh, with the ions' part from the harmonic modes at Γ. One soft mode can dominate that part in a cell.", "known_error": "These weren't themselves checked against measurements. In 356 oxide cells both constants were a median 2% above those of a method in VASP, whose static constant erred by about 25% against measured oxides. That one was 1.6 to 1.8 times too high for five of nine films with much La or Zr, and only 0.4 to 0.6 of the four highest measured constants, those of Nb₂O₅, SrTa₂O₆, LaLuO₃ and a bismuth borate.", "electronic_dielectric_constant": 4.05, "static_dielectric_constant": 14.0, "mean_born_charges_e": {"Al": 3.01, "In": 3.38, "O": -2.04, "Sn": 4.04}}, "run_times": ["r²SCAN+rVV10 relaxation, perturbation theory with a field and Allen–Feldman sums in our DFT code (103 atoms): 564 s on 16 vCPUs (AMD EPYC)."]}